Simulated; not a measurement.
{"formula": "TeO2", "space_group": "P4_12_12", "property": "a dopant's or impurity's charge states, levels and formation energy", "of": {"defect": "interstitial Zn"}, "series": ["Guests between the atoms in TeO2 (P4_12_12)", "Zn between the atoms in different crystals"], "results": {"r²SCAN": {"method": {"name": "r²SCAN supercell at one k-point, searched from several starting structures in PBEsol, corrected for its size, and set against HSE06's band edges, with the energies of the states that are stable or nearly so from a larger supercell of 96 atoms", "program": "VASP 6.6.1 for the supercells and the alignment of the band edges, and our DFT code for the host's permittivities, gap in HSE06 and competing phases, with our own scripts for the search, the relaxations and the size correction", "known_error": "As it's run here, against 10 measured levels of interstitials (all in Si or Ge), this method was 0.08 eV off on average, or 7% of the gap (18% at worst), where guessing mid-gap is 27% off. Any that it didn't find in the gap (2) count as at its edge. That passed our mark. The tests of the method as it's run here weren't blind: the calculation, and our rules for which values count, were refined after results on those cases had been seen, though nothing was fitted to them. Formation energies were checked only for 8 interstitial 3d metals in Si, and were 0.43 eV (16%) from measured ones on average, and mostly too low.", "formation_energies": "They are VASP's, all lowered by 0.10 eV, which is our DFT code's difference from it on single points at a charge of +2, each with its own elements. That is because VASP's PAW files here are lighter. At a charge of −2 the shifted energy still lies about 0.12 eV below our DFT code's."}, "values": {"host_band_gap_in_HSE06_eV": 4.17, "stable_charges": [2, 0, -2], "transition_levels": [{"charges": "+2/0", "above_valence_band_eV": 2.61, "below_conduction_band_eV": 1.55}, {"charges": "0/-2", "above_valence_band_eV": 3.03, "below_conduction_band_eV": 1.14}], "formation_energy_with_fermi_level_at_valence_band_top_eV": {"+2": -2.26, "+1": 1.04, "0": 2.97, "-1": 6.72, "-2": 9.02}, "formation_energy_with_fermi_level_in_mid_gap_eV": 1.91, "growth_for_these_energies": {"favours_the_defect": "most", "chemical_potentials_from_elements_at_0_K_eV": {"Zn": -1.99}, "in_equilibrium_with": ["elemental Te", "solid Zn₂Te₃O₈ from the Materials Project"]}}, "bader_charges": {"method": "Bader's partition of r²SCAN's density in our DFT code, on VASP's structures and spins, in units of e. They are usually much smaller than formal charges.", "by_the_cell's_charge": {"+2": {"guest": 1.31, "nearest_neighbours": [{"element": "O", "count": 4, "mean_charge": -1.22, "in_the_perfect_crystal": -1.24}]}, "0": {"guest": 1.2, "nearest_neighbours": [{"element": "O", "count": 3, "mean_charge": -1.24, "in_the_perfect_crystal": -1.24}]}, "−2": {"guest": 1.16, "nearest_neighbours": [{"element": "O", "count": 3, "mean_charge": -1.25, "in_the_perfect_crystal": -1.24}]}}}, "second_code": {"method": "Our DFT code repeated the stable states in r²SCAN as single points on VASP's structures and spins, with its own PAW files and its own energies of the elements. It then searched each for a lower electronic state, with the spin free and the atoms held. The structures, the band edges, any change in a larger supercell and any hydrogen-like estimate are taken from the first calculation, so those aren't checked.", "levels_above_valence_band": {"(+2/0)": {"VASP_eV": 2.61, "dft_eV": 2.65, "difference_as_percent_of_the_gap": 0.8}, "(0/−2)": {"VASP_eV": 3.03, "dft_eV": 3.05, "difference_as_percent_of_the_gap": 0.6}}, "formation_energy_from_the_elements_in_mid_gap": {"VASP_eV": 0.02, "dft_eV": -0.08}, "search_by_charge": {"+2": "It found no state more than 0.05 eV lower.", "0": "It found no state more than 0.05 eV lower.", "−2": "It found no state more than 0.05 eV lower."}}, "g0w0": {"method": "Our DFT code ran G₀W₀ from r²SCAN, without spin–orbit coupling, on the host's own cell, with a k-mesh of 3×3×2, and on the defect's closed shells, with the supercell's 48 sites and one k-point. A closed shell's quasiparticle gives the level with the atoms held, and our own code corrects that for the cell's size, taking its charge as a point. VASP's energy of the relaxation that follows is added where an electron leaves, and subtracted where one arrives. A level that takes several electrons at once is the mean of its steps. These levels weren't converged in the cell's size or checked against measurements, and a d or f level can depend strongly on the functional from which G₀W₀ starts.", "host's_gap_eV": 4.62, "levels": {"(+2/0)": {"r²SCAN's_level_as_percent_of_HSE06's_gap": 63, "G₀W₀'s_level_above_its_valence_band_eV": 2.72, "as_percent_of_its_gap": 59, "steps": [{"from_charge": 2, "to_charge": 1, "G₀W₀'s_level_with_the_atoms_held_eV": 4.28, "r²SCAN's_relaxation_energy_eV": 0.83, "change_in_a_larger_supercell_eV": 0.18}, {"from_charge": 0, "to_charge": 1, "G₀W₀'s_level_with_the_atoms_held_eV": 1.07, "r²SCAN's_relaxation_energy_eV": 0.88, "change_in_a_larger_supercell_eV": -0.13}]}}}}, "HSE06": {"method": {"name": "HSE06 supercell at one k-point, with the atoms relaxed from where r²SCAN left them after a search in PBEsol, and corrected for its size, with r²SCAN's changes of energy in a larger supercell of 96 atoms", "program": "Our DFT code, after the semilocal runs in VASP 6.6.1, with our own scripts for the search, the relaxations and the size correction", "known_error": "As it's run here, against 9 measured levels of interstitials (all in Si or Ge), this method was 0.13 eV off on average, or 12% of the gap (28% at worst), where guessing mid-gap is 26% off. Any that it didn't find in the gap (2) count as at its edge. That missed our pass mark, since it lacked over a fifth of the levels. It gave no value for 1 more. The tests of the method as it's run here weren't blind: the calculation, and our rules for which values count, were refined after results on those cases had been seen, though nothing was fitted to them."}, "values": {"host_band_gap_eV": 4.2, "stable_charges": [2, 0, -2], "transition_levels": [{"charges": "+2/0", "above_valence_band_eV": 2.55, "below_conduction_band_eV": 1.64}, {"charges": "0/-2", "above_valence_band_eV": 2.96, "below_conduction_band_eV": 1.24}]}}, "DD-RSH-CAM": {"method": {"name": "DD-RSH-CAM supercell at one k-point, with the atoms relaxed from where r²SCAN left them after a search in PBEsol, and corrected for its size, with r²SCAN's changes of energy in a larger supercell of 96 atoms", "program": "Our DFT code, after the semilocal runs in VASP 6.6.1, with our own scripts for the search, the relaxations and the size correction", "known_error": "As it's run here, against 9 measured levels of interstitials (all in Si or Ge), this method was 0.23 eV off on average, or 20% of the gap (54% at worst), and mostly too high, where guessing mid-gap is 26% off. Any that it didn't find in the gap (2) count as at its edge. That missed our pass mark, since it lacked over a fifth of the levels. It gave no value for 1 more. The tests of the method as it's run here weren't blind: the calculation, and our rules for which values count, were refined after results on those cases had been seen, though nothing was fitted to them."}, "values": {"host_band_gap_eV": 4.97, "stable_charges": [2, 0, -2], "transition_levels": [{"charges": "+2/0", "above_valence_band_eV": 3.02, "below_conduction_band_eV": 1.95}, {"charges": "0/-2", "above_valence_band_eV": 3.43, "below_conduction_band_eV": 1.54}]}}}, "agreement": "The functionals r²SCAN, HSE06 and DD-RSH-CAM agree that this defect can turn positive (a donor level) or negative (an acceptor level), and that it is stable at a charge of +2, 0 and −2. A level counts here however deep it is, and needn't dope the crystal. Of the levels that can be compared, (0/−2) differs most: r²SCAN, HSE06 and DD-RSH-CAM put it 73%, 70% and 69% of the way up their gaps, and differ by 4% of the gap. These results aren't independent: the hybrids start from r²SCAN's structures and spins, or from each other's, and try no other charge, and r²SCAN takes HSE06's band edges.", "formation_energy_from_the_elements_in_mid_gap": {"about": "The guest comes from its element at 0 K, and any atom that it replaces returns to its own, so no compound limits their chemical potentials. The Fermi level is in the middle of HSE06's gap, and each method has its own lowest charge there. The elements have r²SCAN's structures and magnetic orders in each method, but for weak moments and moves worth under 0.05 eV, and any change that r²SCAN found in a larger supercell is added in each. Unless it's noted otherwise, the r²SCAN and rev-vdW-DF2 values are VASP's, shifted by our DFT code's difference from it on single points in r²SCAN. The HSE06 value comes from the same code and supercells as its levels, with no dispersion forces. The rev-vdW-DF2 value comes from single points in VASP on r²SCAN's structures and spins, at each charge within 0.5 eV of the lowest in r²SCAN. HSE06's and rev-vdW-DF2's formation energies haven't been checked against measurements.", "r²SCAN": {"program": "VASP, shifted towards our DFT code", "charge": 2, "energy_eV": -0.08}, "HSE06": {"program": "our DFT code", "charge": 2, "energy_eV": 0.21, "by_charge_with_fermi_level_at_valence_band_top_eV": {"+2": -3.99, "0": 1.12, "−2": 7.04}}, "rev-vdW-DF2": {"program": "VASP, shifted towards our DFT code", "charge": 2, "energy_eV": 0.07}, "agreement": {"on_the_sign": "too near zero to tell", "spread_eV": 0.29, "spread_as_percent_of_the_mean_size": 242}}, "explaining_quantities": {"about": "These are for the first supercell, and the charges that came out stable, except those whose energy is only an estimate. Each functional relaxes from the last one's structure, and stops once it's predicted to gain under 8 meV more (16 in r²SCAN, after its first step), so distances may be a few hundredths of an Å off its own minimum, or still the last one's. One k-point can split bonds that should be equal, by as much as 6% for a soft centre in a narrow gap, and so a splitting of that size doesn't show a real distortion. A guest's move off its site may be false too. Orbitals are Kohn–Sham ones at the supercell's one k-point, which misses the band edges, and count from that functional's own valence-band top with no correction for the cell's charge, so they aren't transition levels. The nearest atoms needn't all be bonded.", "host_band_edges_on_r²SCAN's_structure_with_the_mean_potentials_aligned": {"r²SCAN": {"valence_band_top_eV": 0.0, "conduction_band_bottom_eV": 3.41}, "HSE06": {"valence_band_top_eV": -0.56, "conduction_band_bottom_eV": 3.61}}, "host_static_permittivity_in_r²SCAN_principal_values": [19.5, 19.5, 24.2], "r²SCAN": {"moments_and_shares": "within VASP's atomic spheres", "by_charge": {"+2": {"nearest_atoms_Å": {"O": [1.95, 2.01, 2.01, 2.02]}, "largest_move_of_a_host_atom_Å": 0.38, "the_cell's_moment_μB": 0, "highest_filled_orbital": {"eV": -0.14, "percent_on_the_guest": 0}, "lowest_empty_orbital": {"eV": 3.39, "percent_on_the_guest": 7}}, "0": {"nearest_atoms_Å": {"O": [1.91, 1.95, 2.03], "Te": [2.52]}, "largest_move_of_a_host_atom_Å": 1.42, "the_cell's_moment_μB": 0, "highest_filled_orbital": {"eV": 1.04, "percent_on_the_guest": 9}, "lowest_empty_orbital": {"eV": 3.5, "percent_on_the_guest": 1}}, "-2": {"nearest_atoms_Å": {"O": [1.93, 1.94, 2.08], "Te": [2.63]}, "largest_move_of_a_host_atom_Å": 1.28, "the_cell's_moment_μB": 0, "highest_filled_orbital": {"eV": 1.46, "percent_on_the_guest": 4}, "lowest_empty_orbital": {"eV": 3.34, "percent_on_the_guest": 0}}}}, "HSE06": {"moments_and_shares": "Hirshfeld's and Voronoi's, in our DFT code", "by_charge": {"+2": {"nearest_atoms_Å": {"O": [1.96, 1.99, 2.0, 2.01]}, "largest_move_of_a_host_atom_Å": 0.39, "the_cell's_moment_μB": 0, "highest_filled_orbital": {"eV": -0.19, "percent_on_the_guest": 0}, "lowest_empty_orbital": {"eV": 4.23, "percent_on_the_guest": 6}}, "0": {"nearest_atoms_Å": {"O": [1.92, 1.95, 2.03], "Te": [2.53]}, "largest_move_of_a_host_atom_Å": 1.42, "the_cell's_moment_μB": 0, "highest_filled_orbital": {"eV": 1.09, "percent_on_the_guest": 9}, "lowest_empty_orbital": {"eV": 4.34, "percent_on_the_guest": 1}}, "-2": {"nearest_atoms_Å": {"O": [1.92, 1.94, 2.08], "Te": [2.65]}, "largest_move_of_a_host_atom_Å": 1.28, "the_cell's_moment_μB": 0, "highest_filled_orbital": {"eV": 1.54, "percent_on_the_guest": 4}, "lowest_empty_orbital": {"eV": 4.17, "percent_on_the_guest": 0}}}}, "DD-RSH-CAM": {"moments_and_shares": "Hirshfeld's and Voronoi's, in our DFT code", "by_charge": {"+2": {"nearest_atoms_Å": {"O": [1.95, 1.98, 1.98, 2.01]}, "largest_move_of_a_host_atom_Å": 0.4, "the_cell's_moment_μB": 0, "highest_filled_orbital": {"eV": -0.23, "percent_on_the_guest": 0}, "lowest_empty_orbital": {"eV": 5.03, "percent_on_the_guest": 6}}, "0": {"nearest_atoms_Å": {"O": [1.92, 1.95, 2.03, 2.47]}, "largest_move_of_a_host_atom_Å": 1.43, "the_cell's_moment_μB": 0, "highest_filled_orbital": {"eV": 1.13, "percent_on_the_guest": 9}, "lowest_empty_orbital": {"eV": 5.14, "percent_on_the_guest": 1}}, "-2": {"nearest_atoms_Å": {"O": [1.91, 1.95, 2.07], "Te": [2.7]}, "largest_move_of_a_host_atom_Å": 1.3, "the_cell's_moment_μB": 0, "highest_filled_orbital": {"eV": 1.48, "percent_on_the_guest": 5}, "lowest_empty_orbital": {"eV": 4.92, "percent_on_the_guest": 0}}}}}, "structure": {"host": {"relaxed_in": "r²SCAN", "relaxed_by": "our DFT code", "cell": {"a": 4.844, "c": 7.703}, "sites": [["Te", "4a", 0.0299, 0.0299, 0], ["O", "8b", 0.1388, 0.2619, 0.1841]], "starting_structure": "a measured one from the Crystallography Open Database"}, "defect_in_r²SCAN": {"supercell_vectors_Å": [[-9.689, 0.0, 0.0], [0.0, -9.689, 0.0], [-4.844, -4.844, 7.703]], "the_16_nearest_atoms_from_the_guest_by_charge_Å": {"+2": [["O", -0.95, -1.67, -0.32], ["O", 0.86, -0.96, 1.54], ["O", 0.91, 1.16, -1.37], ["O", -1.81, 0.81, 0.39], ["O", -1.49, 0.27, -2.33], ["Te", -0.28, 2.52, 1.21], ["Te", 2.67, -0.36, -0.89], ["Te", -2.76, -0.11, -0.97], ["Te", -0.47, -2.84, 1.11], ["O", 3.01, 0.85, 0.51], ["Te", -0.16, 1.95, -2.73], ["O", 0.46, 0.93, 3.42], ["O", -0.84, 3.47, -0.31], ["Te", 2.05, -0.4, 2.92], ["O", -1.51, -2.21, 2.55], ["O", 1.1, -3.44, -1.36]], "0": [["O", 1.42, -0.54, 1.16], ["O", 0.93, 1.31, -1.11], ["O", -1.24, -0.24, -1.59], ["Te", -1.56, 1.39, 1.4], ["O", -1.43, -2.12, 0.17], ["Te", 2.2, -1.74, -1.14], ["O", -1.38, 2.8, -0.05], ["O", -0.09, 2.14, 2.41], ["Te", -0.78, 0.82, -3.12], ["Te", -2.76, -1.72, -1.12], ["O", 0.97, -3.38, -0.57], ["O", 0.23, -2.8, 2.22], ["O", 0.47, -0.76, -3.47], ["Te", 1.82, -1.51, 2.7], ["Te", 1.92, 2.9, -1.17], ["O", -1.76, 0.12, 3.33]], "-2": [["O", -1.74, 0.36, -0.74], ["O", -0.07, 0.53, 1.87], ["O", 0.07, -1.63, -1.29], ["Te", 1.72, 1.84, -0.74], ["O", 1.99, -2.07, 0.49], ["Te", -1.59, -1.98, 1.59], ["O", 1.66, 2.44, 1.17], ["Te", -1.01, -1.22, -2.84], ["O", 3.24, 0.31, -0.33], ["O", 0.54, 0.0, -3.23], ["O", -0.02, 3.18, -1.2], ["Te", 1.21, 1.37, 2.88], ["O", 2.52, -0.28, 2.45], ["Te", 1.4, -3.26, -0.85], ["Te", -3.25, 1.47, -0.86], ["O", -3.14, -1.94, 0.3]]}}}, "notes": {"on all the methods": ["Charges from +2 to −2 were calculated, in a supercell of 48 atoms whose images lie 9.7 Å apart. There, at one mean-value k-point, away from Γ, VASP relaxed 70 defect structures with PBEsol, and then, with r²SCAN, the best at each charge that the defect held. A relaxation stops, often at its first step in the second functional, once it is predicted to gain under 4 meV more in the first or 8 meV in the second (16 after its first step), and that gain is counted. One that runs out of steps may have up to 50 meV left. The size correction (after Kumagai and Oba) uses a static permittivity of 19 to 24 by axis. Of the structures in PBEsol, 40 began from random places, at charges of +2, +1, 0 and −2, and ten of these came to no usable end. Where PBEsol left other forms near the best there, the lowest few were relaxed in r²SCAN too. Last, seven in PBEsol began from the best structure of a nearby charge. That stage, with its finds carried to nearby charges, lowered the first supercell's own state by 0.21 eV at 0.", "At a charge of −2 at least one starting structure didn't settle, or moved atoms too far out for this cell, and is left out.", "Only its likeliest places and some random ones were calculated, so a lower one may have been missed.", "A guest that takes a host atom's site, and leaves that atom between the others, can count as this defect too, but the search often misses such forms. The values aren't compared with those of the two as separate defects, which may cost less.", "Only the nearest neighbours are listed, so longer bonds may be left out.", "Every value leaves out spin–orbit coupling, which in r²SCAN narrows the host's gap by 0.09 eV (3%).", "The host was relaxed with its symmetry kept. On a coarser k-mesh that both codes took, VASP's gap with the supercell's PAW files differs from our DFT code's in HSE06 by +0.014 eV (+0.3%), and in DD-RSH-CAM by −0.061 eV (−1.2%). The conduction-band bottom is set by our DFT code's gap, so depths below it from VASP's cells would change by as much against VASP's own.", "DD-RSH-CAM's share of exact exchange comes from the electronic permittivity in r²SCAN, and wasn't made self-consistent. Fitted to the screening in the random-phase approximation on r²SCAN's bands, its inverse range is 1.34 Å⁻¹.", "The search can still miss a lower structure. In 91 settled defects of a random sample, twelve further random starting structures at each charge that they held lowered the least energy at some Fermi level by over 0.1 eV in 11, in r²SCAN's first supercell. The median of those falls was 0.4 eV (17% of the gap), and the largest 1.9 eV. Counting unstable charges too, 27 of 424 states fell by over 0.1 eV. This record's values include no such further random structures.", "At a charge of 0, the stage with random starts replaced the search's earlier state, for a gain of under 0.5 eV. That earlier state didn't go on to any larger supercell or hybrid, where it could be the lower. ", "To scale any error here, 0.1 eV is 2.4% of this crystal's gap in HSE06. The tests and other runs of ours that the methods' notes cite mostly used earlier builds of the programs."], "on r²SCAN": ["Aligned by the mean electrostatic potential, HSE06's valence-band top lies 0.56 eV below r²SCAN's, and its conduction-band bottom 0.20 eV above r²SCAN's, whose gap is 3.41 eV with the supercell's settings. Unless it is said below, a deep level stays put while those edges move, so its depth changes by that edge's shift.", "With r²SCAN, VASP also relaxed the states that are stable or nearly so in a larger supercell, of 96 atoms whose images lie 12.4 Å apart, and corrected them likewise. That changed their energies by −0.07 eV at +2, +0.11 eV at +1, −0.02 eV at 0, −0.01 eV at −1 and −0.21 eV at −2. The results include those changes, while the structures are the first cell's. Any other charge takes the change of the nearest one that was repeated. Counting from the valence-band top, the first cell alone gave (+2/0) at 2.59 eV; (0/−2) at 3.12 eV.", "The level (+2/0) takes more than one electron at once (negative U), and there the charge +1 lies 0.68 eV higher. The level (0/−2) takes more than one electron at once (negative U), and there the charge −1 lies 0.73 eV higher.", "At a charge of +2, it has 4 O at 1.95 to 2.02 Å. At a charge of 0, it has 3 O at 1.91 to 2.03 Å, and one Te atom has moved 1.4 Å away from it. At a charge of −2, it has 3 O at 1.93 to 2.08 Å, and one Te atom has moved 1.3 Å away from it.", "From its element at 0 K, whatever else that would form, it costs 1.99 eV less.", "O₂ is taken as no richer than at 1000 K and 1 bar, and all else is at 0 K. With the Fermi level less than 1.13 eV above the valence-band top its energy is below zero, so it would form until it had pushed the Fermi level back.", "HSE06 often makes so wide a gap too narrow, by a few tenths of an eV or, in the widest, by over 2 eV, so levels may lie further from one edge or both than is given, and one just inside the true gap may be missed. The edges' error also passes into the formation energies of charged states, and of those with a shallow or localised carrier.", "The chemical potentials rest on energies at 0 K in r²SCAN, by our DFT code, of the elements, the host and any competing phases, each relaxed within its symmetry and searched for lower magnetic states in small cells. Those phases were picked from lists of known and predicted crystals by earlier calculations and learned potentials' estimates, so one may have been missed. Unmeasured cells that seem to be only the host with a little of the guest weren't counted.", "Between the charges +2 and 0 this Zn's Bader charge changes by only 0.11 e, so the carriers that make that difference probably lie mostly on the host's atoms.", "Between the charges 0 and −2 this Zn's Bader charge changes by only 0.04 e, so the carriers that make that difference probably lie mostly on the host's atoms."], "on HSE06": ["Our DFT code then relaxed the perfect cell and five of the defect's structures in HSE06, on the same lattice. The perfect cell's atoms moved by up to 0.02 Å, which gained 0.09 eV, and the defect's structures were given the same moves beforehand. The valence-band top and the gap of 4.20 eV are HSE06's by our DFT code for the crystal's own cell, whose atoms were relaxed likewise, but on a k-mesh and with its symmetry kept. That widened the gap by 0.03 eV.", "At each structure's end our DFT code searched for a lower electronic state, with the net spin free. The atoms were held in that search, so it can miss a state that is lower only once they have moved. For the states that count it found none more than 0.03 eV lower.", "With r²SCAN, VASP also relaxed the states that are stable or nearly so in a larger supercell, of 96 atoms whose images lie 12.4 Å apart, and corrected them likewise. That changed their energies by −0.07 eV at +2, +0.11 eV at +1, −0.02 eV at 0, −0.01 eV at −1 and −0.21 eV at −2. HSE06 wasn't run in that cell, and its energies at those charges are given the same changes. Any other charge takes the change of the nearest one that was repeated.", "As the Fermi level rises through the gap, the defect's charge goes from +2 to 0, then −2. (+2/0) lies 2.55 eV above the valence-band top and 1.64 eV below the conduction-band bottom. It takes more than one electron at once (negative U), and there the charge +1 lies 0.72 eV higher. (0/−2) lies 2.96 eV above the valence-band top and 1.24 eV below the conduction-band bottom. It takes more than one electron at once (negative U), and there the charge −1 lies 0.83 eV higher.", "Counting from the valence-band top, the study from r²SCAN's energies, in HSE06's gap of 4.17 eV on r²SCAN's structure, has (+2/0) at 2.61 eV; (0/−2) at 3.03 eV.", "At a charge of +2, it has 4 O at 1.96 to 2.01 Å. At a charge of 0, it has 3 O at 1.92 to 2.03 Å, and one Te atom has moved 1.4 Å away from it. At a charge of −2, it has 3 O at 1.92 to 2.08 Å, and one Te atom has moved 1.3 Å away from it.", "The defect's own relaxation in HSE06 gained 0.03 eV at +2, 0.06 eV at +1, 0.03 eV at 0, 0.06 eV at −1 and 0.05 eV at −2.", "HSE06 often makes so wide a gap too narrow, by a few tenths of an eV or, in the widest, by over 2 eV, so levels may lie further from one edge or both than is given, and one just inside the true gap may be missed."], "on DD-RSH-CAM": ["Our DFT code then relaxed the perfect cell and five of the defect's structures in DD-RSH-CAM, on the same lattice. The perfect cell's atoms moved by up to 0.05 Å, which gained 0.74 eV, and the defect's structures were given the same moves beforehand. The valence-band top and the gap of 4.97 eV are DD-RSH-CAM's by our DFT code for the crystal's own cell, whose atoms were relaxed likewise, but on a k-mesh and with its symmetry kept. That widened the gap by 0.08 eV. DD-RSH-CAM's share of exact exchange falls from 100% at short range to 20% at long range, which is the inverse of the crystal's electronic permittivity, and is half way between at 0.4 Å.", "At each structure's end our DFT code searched for a lower electronic state, with the net spin free. The atoms were held in that search, so it can miss a state that is lower only once they have moved. For the states that count it found none more than 0.03 eV lower.", "With r²SCAN, VASP also relaxed the states that are stable or nearly so in a larger supercell, of 96 atoms whose images lie 12.4 Å apart, and corrected them likewise. That changed their energies by −0.07 eV at +2, +0.11 eV at +1, −0.02 eV at 0, −0.01 eV at −1 and −0.21 eV at −2. DD-RSH-CAM wasn't run in that cell, and its energies at those charges are given the same changes. Any other charge takes the change of the nearest one that was repeated.", "As the Fermi level rises through the gap, the defect's charge goes from +2 to 0, then −2. (+2/0) lies 3.02 eV above the valence-band top and 1.95 eV below the conduction-band bottom. It takes more than one electron at once (negative U), and there the charge +1 lies 0.83 eV higher. (0/−2) lies 3.43 eV above the valence-band top and 1.54 eV below the conduction-band bottom. It takes more than one electron at once (negative U), and there the charge −1 lies 0.98 eV higher.", "Counting from the valence-band top, the study from r²SCAN's energies, in HSE06's gap of 4.2 eV, has (+2/0) at 2.61 eV; (0/−2) at 3.03 eV. That puts (+2/0) 1.55 eV and (0/−2) 1.14 eV below HSE06's conduction-band bottom.", "At a charge of +2, it has 4 O at 1.95 to 2.01 Å. At a charge of 0, it has 3 O at 1.92 to 2.03 Å, and one Te atom has moved 1.4 Å away from it. At a charge of −2, it has 3 O at 1.91 to 2.07 Å, and one Te atom has moved 1.3 Å away from it.", "The defect's own relaxation in DD-RSH-CAM gained 0.06 eV at +2, 0.14 eV at +1, 0.11 eV at 0, 0.30 eV at −1 and 0.32 eV at −2.", "In our tests on oxides of Zn, Cd or main-group metals, DD-RSH-CAM's gap was usually wider than the measured one, in nine of them by 0.7 eV on average. So this gap may be too wide, and levels may lie nearer one edge or both than is given."]}, "run_times": ["HSE06 single point, with a search for lower states, in our DFT code (48 atoms): 451 s on 8 vCPUs (Intel Xeon).", "HSE06 relaxation, with a search for lower states, in our DFT code, 6 runs (48 to 49 atoms): 297 to 1,202 s each on 8 vCPUs (Intel Xeon).", "HSE06 band edges of the host in our DFT code (12 atoms): 13 s on 16 vCPUs (AMD EPYC).", "HSE06 relaxation of the host's own cell in our DFT code (12 atoms): 64 s on 8 vCPUs (Intel Xeon).", "HSE06 band edges of the host in our DFT code (12 atoms): 73 s on 8 vCPUs (Intel Xeon).", "DD-RSH-CAM single point, with a search for lower states, in our DFT code (48 atoms): 229 s on 8 vCPUs (AMD EPYC).", "DD-RSH-CAM relaxation, with a search for lower states, in our DFT code, 6 runs (48 to 49 atoms): 555 to 1,629 s each on 8 vCPUs (Intel Xeon).", "DD-RSH-CAM band edges of the host in our DFT code (12 atoms): 32 s on 16 vCPUs (AMD EPYC).", "DD-RSH-CAM relaxation of the host's own cell in our DFT code (12 atoms): 380 s on 8 vCPUs (Intel Xeon).", "DD-RSH-CAM band edges of the host in our DFT code (12 atoms): 66 s on 8 vCPUs (AMD EPYC).", "HSE06 single point of a reference in our DFT code (2 atoms): 28 s on 8 vCPUs (AMD EPYC).", "r²SCAN single point, with a search for lower states, in our DFT code, 4 runs (48 to 49 atoms): 29 to 49 s each on 8 vCPUs (AMD EPYC, Intel Xeon).", "r²SCAN single point of a reference in our DFT code (2 atoms): 6 s on 8 vCPUs (AMD EPYC).", "G₀W₀ of the host in our DFT code (12 atoms): 9 s on 16 vCPUs (AMD EPYC).", "G₀W₀ of a doped supercell in our DFT code, 2 runs (49 atoms): 23 s each on 16 vCPUs (AMD EPYC)."]}